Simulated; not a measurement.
{"formula": "In2HfF6", "space_group": "P-3m1", "property": "Bader charges", "method": {"name": "r²SCAN+rVV10, with Bader's analysis of the density", "program": "our DFT code", "known_error": "In our tests on over 100 crystals, our DFT code's and VASP's mean charges of an element differed by 0.01 e in the median, and by about 0.3 e at most, in perchlorates, where our DFT code's match a calculation with all the electrons."}, "notes": ["A Bader charge is not an oxidation state: in a salt it's usually smaller, and in an alloy it also counts how the atoms share the space.", "Our own script averages the atoms' charges, and gives any maximum of the density on a bond between two like atoms of a non-metal or metalloid to those atoms.", "The values leave out spin–orbit coupling."], "caution": "The crystal's structure or ground state is in some doubt; see the notes after the results.", "values": {"mean_charges_e": {"In": 0.87, "Hf": 2.92, "F": -0.78}, "mean_basin_volumes_Å3": {"In": 30.0, "Hf": 9.8, "F": 17.0}}, "structure": {"cell": {"a": 5.722, "c": 6.369}, "sites": [["In", "2d", "1/3", "2/3", 0.4284], ["Hf", "1a", 0, 0, 0], ["F", "6i", 0.1637, 0.8363, 0.1833]], "relaxed_in": "r²SCAN+rVV10", "starting_structure": "a calculated one, made by putting other elements into a structure from the Materials Project or the Crystallography Open Database and relaxing it with the learned potential PET-OMat"}, "ground_state": {"method": "r²SCAN+rVV10", "program": "our DFT code", "energy_above_hull_meV_per_atom": 66, "magnetic_order": "none"}, "notes_on_the_results": {"notes": ["The basins leave out 5% of the cell, where the density is under 0.001 electrons per bohr³.", "The remaining notes are on the crystal's structure and ground state.", "At its size, the gap in r²SCAN+rVV10 is typically 20 to 40% too narrow, by our tests, and can be under half the real one."]}, "run_times": {"this_property": ["Our DFT code, r²SCAN+rVV10 single point with Bader charges (9 atoms, 288 k-points): 16 s on 4 vCPUs (AMD EPYC)."]}}